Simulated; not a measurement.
{"formula": "PrInO3", "space_group": "Pnma", "property": "point defect", "of": {"defect": "O vacancy", "site": ["O", "8d", 0.1971, 0.5618, 0.6945]}, "method": {"name": "r²SCAN supercell at one k-point, searched from several starting structures in PBEsol, corrected for its size, and set against HSE06's band edges", "program": "VASP 6.6.1, with our DFT code for the band edges and the permittivity, and pydefect 0.10.1 for the correction", "known_error": "Seven anion vacancies' levels were 0.6 eV from measured ones on average; formation energies were 0.5 eV off for Schottky and Frenkel pairs, nearly all in halides, and a like calculation of neutral oxygen vacancies was 0.8 eV off."}, "notes": ["Aligned by the mean electrostatic potential, HSE06's valence-band top lies 0.67 eV below r²SCAN's, and its conduction-band bottom 0.14 eV above r²SCAN's, whose gap is 3.40 eV with the supercell's settings. The 4f electrons of Pr are held in the core, so any band edge, level or trapping that they would bring is left out. Unless it is said below, a deep level stays put while those edges move, so its depth changes by that edge's shift.", "The competing phases have Pr only as trivalent, so a real phase with another valence could raise the defect's least cost.", "The remaining notes are on the crystal's structure and ground state.", "Pr is calculated as trivalent, with its 4f electrons held in the core, so their moment and levels are left out. Its PAW file is pslibrary's, regenerated with an added f projector that was set by agreement with VASP.", "Pr's filled 4f level can really lie above the anions' bands, and narrow the gap greatly.", "The gap in r²SCAN is usually too narrow, unless a real 4f level lies inside it."], "caution": "Some of these results are doubtful; see the notes after them.", "structure": {"cell": {"a": 5.958, "b": 8.205, "c": 5.676}, "sites": [["Pr", "4c", 0.0606, 0.25, 0.4812], ["In", "4a", 0, 0, 0], ["O", "4c", 0.4526, 0.25, 0.6182], ["O", "8d", 0.1971, 0.5618, 0.6945]], "relaxed_in": "r²SCAN", "starting_structure": "a calculated one from the Materials Project"}, "values": {"host_band_gap_eV": 4.21, "stable_charges": [2, 1, 0], "further_charges_may_be_stable": true, "transition_levels": [{"charges": "+2/+1", "above_valence_band_eV": 2.55, "below_conduction_band_eV": 1.66}, {"charges": "+1/0", "above_valence_band_eV": 2.69, "below_conduction_band_eV": 1.52}], "formation_energy_with_fermi_level_at_valence_band_top_eV": {"+2": -3.45, "+1": -0.9, "0": 1.78}, "formation_energy_with_fermi_level_in_mid_gap_eV": 0.75, "growth_for_these_energies": {"favours_the_defect": "most", "chemical_potentials_from_elements_at_0_K_eV": {"O": -3.19}, "in_equilibrium_with": ["elemental In", "solid Pr₂O₃ from the Materials Project"]}, "opposite_growth": {"chemical_potentials_from_elements_at_0_K_eV": {"O": -1.1}, "in_equilibrium_with": ["O₂ gas at 1000 K and 1 bar"], "adds_to_formation_energy_eV": 2.09}, "unpaired_electrons": {"+2": 0, "+1": 1, "0": 0}, "capture_of_a_carrier": {"charge_before": 1, "captures": "hole", "zero_phonon_line_eV": 2.55, "relaxation_energy_eV": 0.93, "mean_phonon_energy_meV": 42, "huang_rhys_factor": 22.1, "classical_barrier_to_nonradiative_capture_eV": 0.71, "emission_peak_if_radiative_eV": 1.62, "emission_width_at_300_K_eV": 0.57}}, "ground_state": {"method": "r²SCAN", "program": "our DFT code", "energy_above_hull_meV_per_atom": 0, "magnetic_order_without_4f_moments": "none"}, "notes_on_the_results": {"notes": ["Charges from +2 to 0 were calculated, in a supercell of 80 atoms whose images lie 11.4 Å apart. There, at one mean-value k-point, away from Γ, VASP relaxed seven defect structures with PBEsol, and then, with r²SCAN, the best at each charge that the defect held. A relaxation stops, often at its first step in the second functional, once it is predicted to gain under 4 meV more in the first or 8 meV in the second, and that gain is counted. One that runs out of steps may have up to 50 meV left. The size correction (after Kumagai and Oba) uses a static permittivity of 18 to 22 by axis. Of two sites it is on the one that is lowest at a charge of +2, by 0.08 eV in PBEsol. Its other charges were started only there, and on another site its levels may differ.", "At a charge of +2, its 2 nearest In (at first 2.17 Å away) move about 0.2 Å outwards, and its nearest Pr (at first 2.40 Å away) moves about 0.2 Å outwards. At a charge of +1, with one unpaired electron and 34% of the atoms' spin on two In and one O, its 2 nearest In (at first 2.17 Å away) move by under 0.05 Å on average, and its nearest Pr (at first 2.40 Å away) moves about 0.15 Å outwards. At a charge of 0, its 2 nearest In (at first 2.17 Å away) move about 0.25 Å inwards, and its nearest Pr (at first 2.40 Å away) moves about 0.1 Å outwards.", "At a charge of +1 the defect can capture a hole from the valence-band top, which frees 2.55 eV. The atoms then move, by 5.4 amu^½ Å in mass-weighted distance, and give 0.93 eV to phonons, so the emission peaks at 1.62 eV. Of that relaxation, 0.30 eV is the correction for the cell's size, mostly for the ions' polarisation beyond it. The motion and its forces are only those within the cell. By the forces that set off that motion, the phonons' mean energy is 42 meV, and so the Huang–Rhys factor is 22. That makes the band 0.46 eV wide at half its height in the cold, and 0.57 eV at 300 K. The two states' parabolas cross 0.71 eV up, which is the classical barrier to capture without light. Any error in HSE06's gap passes into these energies. Stiff modes rule the phonons' mean energy, so the Huang–Rhys factor is a lower bound. The hole is taken from its band's edge, though by this method it first traps itself in this crystal, by 0.27 eV, which would lower the zero-phonon line by as much. In our tests in GaN, this method's emission peaks were 0.15 to 0.9 eV too low.", "No run was made at a negative charge, since the search stops where PBEsol shows no level of the defect's own for more electrons, so such a state isn't ruled out.", "O₂ is taken as no richer than at 1000 K and 1 bar, and all else is at 0 K. With the Fermi level less than 1.73 eV above the valence-band top its energy is below zero, so it would form until it had pushed the Fermi level back.", "The charge +1 is stable by only 0.07 eV, which is within this method's error, so it may not be stable at all. HSE06 often makes so wide a gap too narrow, by a few tenths of an eV or, in the widest, by over 2 eV, so levels may lie further from one edge or both than is given, and one just inside the true gap may be missed. The edges' error also passes into the formation energies of charged states, and of those with a shallow or localised carrier.", "The remaining notes are on the crystal's structure and ground state.", "Learned potentials relaxed some other structures of this formula and put them higher, and DFT didn't calculate them, so one may still be lower."]}, "run_times": {"this_property": ["Our DFT code, r²SCAN single point (20 atoms, 36 k-points): 7 s on 4 vCPUs (AMD EPYC 9R45).", "Our DFT code, HSE06 single point with band energies (20 atoms, 24 k-points, bands at 2 k-points): 57 s on 16 vCPUs (AMD EPYC).", "Our DFT code, r²SCAN single point with band energies (20 atoms, 64 k-points, bands at 4 k-points): 18 s on 4 vCPUs (Intel Xeon 6975P-C).", "Our DFT code, r²SCAN DFPT Γ-point phonons, permittivity and Born charges with their ground state (20 atoms, 36 k-points, 144-point k-mesh for the field's response in a reduced basis): 27 min on 4 vCPUs (Intel Xeon 6975P-C).", "pydefect, finite-size charge corrections, 9 runs: 1 to 3 s each on 4 vCPUs, summing to 22 s.", "Its runs, timed or not, include those on the perfect crystal, and any on an element, but not those behind its hull of competing phases."]}}